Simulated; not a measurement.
{"material": "amorphous Hf₀.₉Ca₀.₁O₁.₉ on Si", "family": "amorphous insulators on silicon, germanium and other cubic channels", "design": {"channel": "Si", "host": "Hf", "guest": "Ca", "share": 0.1, "nitrogen": 0}, "what": "one periodic stack of amorphous Hf₀.₉Ca₀.₁O₁.₉ and Si(001), with two interfaces", "formula": "Ca4Hf35O90Si88", "method": "A stack is periodic, with two abrupt interfaces on Si(001), and has no native oxide, interlayer, hydrogen or fixed charge. The insulator has just enough extra anions to take the electrons of the faces' cut bonds. The insulator was melted and quenched between the faces by the learned potential PET-MAD, with every mass set to 25 u, under restraints that keep the channel whole, its back bonds free of anions, the anions apart and the film unpolarised. Then r²SCAN relaxed it for up to about eight steps at one k-point, with the channel's inner planes held, and lined up the two sides by the potentials at their atoms. The insulator's edges are medians over 6 cells of the glass alone, which PET-MAD quenched and r²SCAN relaxed. They are from PBE0 with 1/ε∞ of exact exchange, in one snapshot of PET-MAD's zero-point and 300 K vibrations. The channel's edges are HSE06's at r²SCAN's lattice, with the valence edge raised as spin–orbit coupling raises r²SCAN's. The code is our DFT code, but for the channel's lattice and spin–orbit shift and the glass's ε∞, which are VASP's.", "check_against_measurements": {"summary": "This method failed its check, against internal photoemission from one group on 12 channels and photoemission from seven groups on silicon. Between channels, a change in the insulator's conduction edge over the channel's valence edge was 0.68 eV off (root mean square), where 0.5 was allowed and predicting no change gives 0.70. A change of insulator was 0.69 eV off for electrons, against 0.64, and 0.87 for holes, against 0.92. Without silica, both were about twice as far off as predicting no change. Against internal photoemission, the conduction edges of insulators other than silica lay 0.5 eV too low on silicon, on average, and 0.5 eV too high on germanium. Barriers for holes were 0.7 eV too high on average, and Al₂O₃'s and HfO₂'s on silicon 0.9 to 2.3 eV too high. Nine of the alloy channels weren't compared, SiGe among them. The channel's gap, which the barrier for electrons subtracts, is unchecked, as are the density, the permittivity and the bonds.", "properties": {}}, "caveats": ["The potential feels no long-range field, and it sets where the ions near the interface end up, and so the interface's dipole. Melting eight pairs again in r²SCAN moved their mean barriers by up to 0.7 eV, and the standard errors leave that out.", "A stack has a gap if r²SCAN gives it over 0.3 eV at its one k-point. The others are averaged in, and the mean is unsound if they are the majority.", "By our own rule, a cell is partly crystallised if its cations' strongest Bragg peak is over half a perfect crystal's. Glassy ones have 0.15 to 0.4 of it, and some lie between.", "The hybrid's gaps of these glasses can miss those of real films by about 2 eV either way. Silica's is 9.9 eV against a measured 8.9 (Afanas'ev and Stesmans, 2000)."], "against_photoemission": "This very pair wasn't compared. In the check's HfO₂ on Si, the insulator's conduction edge over the channel's valence edge is 0.65 eV below the median of 3 series of measurements (whose values span 0.1 eV), and the barrier for holes is 1.12 eV above the median of 6 series of measurements (whose values span 0.6 eV). In the check's Hf₀.₉Si₀.₁O₂ on Si, the insulator's conduction edge over the channel's valence edge is 0.25 eV below one group's measured value, and the barrier for holes is 0.63 eV above one group's measured value. This design may miss by another amount.", "this_stack": {"electron_barrier_ev": 1.415, "hole_barrier_ev": 3.704, "r2scan_gap_at_one_k_point_ev": 0.992}, "mean_of_all_stacks": {"electron_barrier_ev": 1.616, "hole_barrier_ev": 3.502, "percent_with_a_gap": 100.0}, "partly_crystallised": false, "strongest_bragg_peak_of_the_cations": 0.398, "mean_atom_of_the_channel_faces": {"bonds_to_insulator_anions": 2.062, "bonds_to_insulator_cations": 0.0, "bonds_along_the_face": 0.0, "share_with_under_four_bonds": 0.0}, "largest_force_left_ev_angstrom": 0.095, "quench_ps": 13.8, "structure_from_learned_potential": {"lattice_angstrom": [[10.88, 0.0, 0.0], [0.0, 10.88, 0.0], [0.0, 0.0, 30.112]], "sites_fractional": [["Si", 0.9808, 0.9634, 0.4559], ["Si", 0.2759, 0.2663, 0.4546], ["Si", 0.0099, 0.5306, 0.4533], ["Si", 0.2415, 0.7386, 0.4463], ["Si", 0.5373, 0.9998, 0.4697], ["Si", 0.7186, 0.2258, 0.4497], ["Si", 0.4817, 0.4731, 0.4468], ["Si", 0.7669, 0.7571, 0.4571], ["Si", 0.1192, 0.3699, 0.4124], ["Si", 0.3816, 0.1185, 0.4093], ["Si", 0.1236, 0.8771, 0.4055], ["Si", 0.3798, 0.6231, 0.4044], ["Si", 0.6197, 0.3648, 0.4025], ["Si", 0.8729, 0.1151, 0.4113], ["Si", 0.6217, 0.8723, 0.4121], ["Si", 0.868, 0.6253, 0.4067], ["Si", 0.9963, 0.2461, 0.3649], ["Si", 0.2521, 0.0041, 0.3626], ["Si", 0.9983, 0.7486, 0.3611], ["Si", 0.2441, 0.4961, 0.3628], ["Si", 0.4919, 0.2426, 0.3598], ["Si", 0.7479, 0.9953, 0.3637], ["Si", 0.503, 0.7526, 0.3622], ["Si", 0.7478, 0.4965, 0.3616], ["Si", 0.125, 0.125, 0.3161], ["Si", 0.375, 0.375, 0.3161], ["Si", 0.125, 0.625, 0.3161], ["Si", 0.375, 0.875, 0.3161], ["Si", 0.625, 0.125, 0.3161], ["Si", 0.875, 0.375, 0.3161], ["Si", 0.625, 0.625, 0.3161], ["Si", 0.875, 0.875, 0.3161], ["Si", 0.0, 0.0, 0.271], ["Si", 0.25, 0.25, 0.271], ["Si", 0.0, 0.5, 0.271], ["Si", 0.25, 0.75, 0.271], ["Si", 0.5, 0.0, 0.271], ["Si", 0.75, 0.25, 0.271], ["Si", 0.5, 0.5, 0.271], ["Si", 0.75, 0.75, 0.271], ["Si", 0.125, 0.375, 0.2258], ["Si", 0.375, 0.125, 0.2258], ["Si", 0.125, 0.875, 0.2258], ["Si", 0.375, 0.625, 0.2258], ["Si", 0.625, 0.375, 0.2258], ["Si", 0.875, 0.125, 0.2258], ["Si", 0.625, 0.875, 0.2258], ["Si", 0.875, 0.625, 0.2258], ["Si", 0.0, 0.25, 0.1807], ["Si", 0.25, 0.0, 0.1807], ["Si", 0.0, 0.75, 0.1807], ["Si", 0.25, 0.5, 0.1807], ["Si", 0.5, 0.25, 0.1807], ["Si", 0.75, 0.0, 0.1807], ["Si", 0.5, 0.75, 0.1807], ["Si", 0.75, 0.5, 0.1807], ["Si", 0.125, 0.125, 0.1355], ["Si", 0.375, 0.375, 0.1355], ["Si", 0.125, 0.625, 0.1355], ["Si", 0.375, 0.875, 0.1355], ["Si", 0.625, 0.125, 0.1355], ["Si", 0.875, 0.375, 0.1355], ["Si", 0.625, 0.625, 0.1355], ["Si", 0.875, 0.875, 0.1355], ["Si", 0.0012, 0.997, 0.0882], ["Si", 0.2521, 0.2474, 0.0922], ["Si", 0.0015, 0.4975, 0.0898], ["Si", 0.254, 0.7495, 0.0887], ["Si", 0.5035, 0.992, 0.0902], ["Si", 0.7535, 0.2505, 0.0894], ["Si", 0.5018, 0.4992, 0.0903], ["Si", 0.7565, 0.747, 0.0888], ["Si", 0.1338, 0.3733, 0.0471], ["Si", 0.3672, 0.113, 0.0485], ["Si", 0.1266, 0.8691, 0.0417], ["Si", 0.3827, 0.6233, 0.0437], ["Si", 0.6308, 0.3808, 0.0444], ["Si", 0.8837, 0.1317, 0.0428], ["Si", 0.6326, 0.8712, 0.0432], ["Si", 0.8825, 0.6214, 0.042], ["Si", 0.0321, 0.2412, 0.9983], ["Si", 0.2253, 0.0194, 0.9978], ["Si", 0.0359, 0.7142, 0.996], ["Si", 0.245, 0.5051, 0.0003], ["Si", 0.5101, 0.2284, 0.0115], ["Si", 0.7354, 0.0251, 0.0013], ["Si", 0.532, 0.7224, 0.9986], ["Si", 0.7428, 0.5167, 0.995], ["O", 0.2626, 0.764, 0.5007], ["O", 0.5988, 0.3375, 0.6687], ["O", 0.2124, 0.4821, 0.5558], ["O", 0.3041, 0.4385, 0.9569], ["Hf", 0.3143, 0.7548, 0.8065], ["O", 0.041, 0.9218, 0.6405], ["O", 0.0898, 0.7511, 0.6993], ["O", 0.6784, 0.7833, 0.8549], ["O", 0.7757, 0.2607, 0.7293], ["O", 0.1634, 0.2336, 0.7626], ["O", 0.7496, 0.0167, 0.9485], ["O", 0.2966, 0.9573, 0.6894], ["Hf", 0.8095, 0.7083, 0.8155], ["O", 0.6995, 0.0586, 0.8684], ["Hf", 0.2068, 0.8423, 0.651], ["O", 0.1027, 0.1156, 0.5814], ["Ca", 0.4071, 0.0883, 0.6444], ["Hf", 0.7254, 0.1811, 0.6702], ["O", 0.446, 0.7109, 0.5564], ["Hf", 0.3999, 0.3438, 0.9105], ["O", 0.7103, 0.9886, 0.6368], ["Hf", 0.2531, 0.0616, 0.7478], ["O", 0.9151, 0.5851, 0.7671], ["O", 0.3331, 0.4584, 0.6916], ["Hf", 0.5783, 0.9235, 0.8431], ["O", 0.2846, 0.2012, 0.8906], ["O", 0.395, 0.8462, 0.8615], ["O", 0.8019, 0.4899, 0.6981], ["O", 0.9797, 0.5596, 0.5082], ["O", 0.6366, 0.6196, 0.9856], ["O", 0.5018, 0.9709, 0.5905], ["O", 0.1508, 0.888, 0.8673], ["O", 0.0444, 0.9852, 0.504], ["O", 0.8893, 0.6023, 0.6267], ["O", 0.6882, 0.7403, 0.5911], ["O", 0.4917, 0.8469, 0.7846], ["O", 0.9324, 0.8454, 0.7654], ["Hf", 0.9233, 0.4039, 0.9043], ["Hf", 0.6731, 0.8084, 0.6535], ["O", 0.7306, 0.5325, 0.8254], ["O", 0.0764, 0.5137, 0.6822], ["Hf", 0.9561, 0.1952, 0.744], ["O", 0.8305, 0.2778, 0.8754], ["O", 0.8643, 0.8862, 0.5669], ["Ca", 0.3436, 0.5, 0.6158], ["O", 0.4759, 0.764, 0.9512], ["O", 0.1358, 0.6027, 0.9872], ["O", 0.0056, 0.3116, 0.9518], ["Hf", 0.0519, 0.503, 0.8054], ["Hf", 0.2916, 0.0064, 0.8856], ["O", 0.5484, 0.8486, 0.6991], ["O", 0.6019, 0.9219, 0.5132], ["O", 0.4505, 0.625, 0.8292], ["O", 0.2826, 0.677, 0.6503], ["O", 0.9429, 0.8125, 0.8471], ["Hf", 0.5541, 0.4575, 0.8338], ["Hf", 0.5914, 0.6081, 0.5458], ["Hf", 0.548, 0.6761, 0.7387], ["Hf", 0.2246, 0.2648, 0.8291], ["Ca", 0.4907, 0.3056, 0.731], ["Hf", 0.0736, 0.7224, 0.8861], ["O", 0.569, 0.4957, 0.7594], ["O", 0.6112, 0.6316, 0.675], ["O", 0.1743, 0.4666, 0.7575], ["Ca", 0.982, 0.3973, 0.6332], ["O", 0.5401, 0.4964, 0.5962], ["O", 0.7805, 0.3099, 0.4886], ["O", 0.0486, 0.7369, 0.5665], ["Hf", 0.694, 0.9792, 0.5683], ["O", 0.7341, 0.1506, 0.562], ["O", 0.2283, 0.2348, 0.5047], ["O", 0.3575, 0.6823, 0.7464], ["O", 0.2464, 0.661, 0.8998], ["Hf", 0.6811, 0.4767, 0.6399], ["Hf", 0.8639, 0.6857, 0.5654], ["Hf", 0.3975, 0.8817, 0.5456], ["O", 0.2157, 0.8887, 0.7779], ["O", 0.5437, 0.525, 0.4917], ["Hf", 0.93, 0.6237, 0.6947], ["O", 0.0235, 0.2687, 0.6892], ["Hf", 0.0423, 0.9387, 0.8092], ["O", 0.8553, 0.0682, 0.7017], ["O", 0.1384, 0.6221, 0.4576], ["O", 0.876, 0.858, 0.4668], ["O", 0.9261, 0.0959, 0.8056], ["Hf", 0.0498, 0.9476, 0.5689], ["O", 0.8028, 0.4696, 0.9485], ["O", 0.7053, 0.7238, 0.7627], ["O", 0.5712, 0.2863, 0.8856], ["O", 0.2701, 0.9752, 0.949], ["O", 0.1535, 0.6588, 0.8167], ["O", 0.4973, 0.5052, 0.8991], ["O", 0.0658, 0.0324, 0.7391], ["O", 0.466, 0.2381, 0.9591], ["Hf", 0.7661, 0.177, 0.8258], ["O", 0.6213, 0.1309, 0.9964], ["Hf", 0.7675, 0.4365, 0.7631], ["O", 0.3978, 0.9869, 0.4908], ["Hf", 0.228, 0.6029, 0.7098], ["O", 0.3804, 0.3637, 0.8344], ["O", 0.2073, 0.3254, 0.6259], ["Hf", 0.8045, 0.3203, 0.5527], ["O", 0.6159, 0.1306, 0.4712], ["O", 0.6689, 0.0217, 0.7899], ["O", 0.9822, 0.3348, 0.5602], ["O", 0.4207, 0.0943, 0.7727], ["O", 0.4834, 0.0291, 0.8941], ["Hf", 0.6121, 0.1327, 0.9215], ["Hf", 0.1552, 0.2804, 0.5626], ["O", 0.8331, 0.7849, 0.6828], ["Hf", 0.1489, 0.6281, 0.5281], ["O", 0.3176, 0.1969, 0.7003], ["Hf", 0.9562, 0.9153, 0.7038], ["O", 0.7932, 0.3146, 0.6249], ["O", 0.2416, 0.8967, 0.586], ["O", 0.6527, 0.311, 0.8], ["O", 0.7436, 0.6943, 0.5073], ["O", 0.0024, 0.7549, 0.9457], ["O", 0.5661, 0.1146, 0.6944], ["O", 0.202, 0.0793, 0.8244], ["O", 0.3742, 0.3787, 0.4628], ["O", 0.9652, 0.5674, 0.8675], ["Hf", 0.195, 0.3308, 0.6998], ["O", 0.9237, 0.3498, 0.7854], ["Hf", 0.421, 0.6741, 0.8973], ["Hf", 0.548, 0.9902, 0.7441], ["O", 0.0935, 0.37, 0.8525], ["O", 0.7571, 0.5027, 0.5661], ["O", 0.1262, 0.1283, 0.9874]]}, "structure_after_r2scan": {"lattice_angstrom": [[10.88, 0.0, 0.0], [0.0, 10.88, 0.0], [0.0, 0.0, 30.112]], "sites_fractional": [["Si", 0.9781, 0.9704, 0.4531], ["Si", 0.2722, 0.2747, 0.4552], ["Si", 0.0113, 0.5271, 0.4467], ["Si", 0.2351, 0.7419, 0.4442], ["Si", 0.5177, 0.0112, 0.4632], ["Si", 0.7148, 0.2294, 0.4495], ["Si", 0.479, 0.4789, 0.4467], ["Si", 0.7679, 0.7628, 0.4555], ["Si", 0.1214, 0.3702, 0.4094], ["Si", 0.3823, 0.1252, 0.411], ["Si", 0.1226, 0.8833, 0.4041], ["Si", 0.3783, 0.6273, 0.4041], ["Si", 0.6175, 0.3696, 0.4029], ["Si", 0.8693, 0.1202, 0.4105], ["Si", 0.6195, 0.8743, 0.4131], ["Si", 0.8655, 0.6274, 0.4051], ["Si", 0.9961, 0.2458, 0.3635], ["Si", 0.2554, 0.0081, 0.3624], ["Si", 0.9986, 0.7505, 0.3605], ["Si", 0.2459, 0.4979, 0.3617], ["Si", 0.492, 0.2455, 0.3596], ["Si", 0.7464, 0.9952, 0.3635], ["Si", 0.5046, 0.7539, 0.3619], ["Si", 0.7467, 0.4969, 0.3608], ["Si", 0.125, 0.125, 0.3161], ["Si", 0.375, 0.375, 0.3161], ["Si", 0.125, 0.625, 0.3161], ["Si", 0.375, 0.875, 0.3161], ["Si", 0.625, 0.125, 0.3161], ["Si", 0.875, 0.375, 0.3161], ["Si", 0.625, 0.625, 0.3161], ["Si", 0.875, 0.875, 0.3161], ["Si", 0.0, 0.0, 0.271], ["Si", 0.25, 0.25, 0.271], ["Si", 0.0, 0.5, 0.271], ["Si", 0.25, 0.75, 0.271], ["Si", 0.5, 0.0, 0.271], ["Si", 0.75, 0.25, 0.271], ["Si", 0.5, 0.5, 0.271], ["Si", 0.75, 0.75, 0.271], ["Si", 0.125, 0.375, 0.2258], ["Si", 0.375, 0.125, 0.2258], ["Si", 0.125, 0.875, 0.2258], ["Si", 0.375, 0.625, 0.2258], ["Si", 0.625, 0.375, 0.2258], ["Si", 0.875, 0.125, 0.2258], ["Si", 0.625, 0.875, 0.2258], ["Si", 0.875, 0.625, 0.2258], ["Si", 0.0, 0.25, 0.1807], ["Si", 0.25, 0.0, 0.1807], ["Si", 0.0, 0.75, 0.1807], ["Si", 0.25, 0.5, 0.1807], ["Si", 0.5, 0.25, 0.1807], ["Si", 0.75, 0.0, 0.1807], ["Si", 0.5, 0.75, 0.1807], ["Si", 0.75, 0.5, 0.1807], ["Si", 0.125, 0.125, 0.1355], ["Si", 0.375, 0.375, 0.1355], ["Si", 0.125, 0.625, 0.1355], ["Si", 0.375, 0.875, 0.1355], ["Si", 0.625, 0.125, 0.1355], ["Si", 0.875, 0.375, 0.1355], ["Si", 0.625, 0.625, 0.1355], ["Si", 0.875, 0.875, 0.1355], ["Si", 0.0017, 0.9971, 0.0885], ["Si", 0.2508, 0.2485, 0.0919], ["Si", 0.0029, 0.4977, 0.0893], ["Si", 0.2545, 0.7486, 0.0889], ["Si", 0.5014, 0.9936, 0.0903], ["Si", 0.7533, 0.2508, 0.0899], ["Si", 0.5016, 0.4997, 0.0904], ["Si", 0.7562, 0.7467, 0.0893], ["Si", 0.136, 0.3755, 0.0455], ["Si", 0.3668, 0.116, 0.0478], ["Si", 0.1273, 0.8685, 0.0421], ["Si", 0.3816, 0.6226, 0.0434], ["Si", 0.6333, 0.3835, 0.0448], ["Si", 0.8832, 0.1321, 0.0435], ["Si", 0.629, 0.8693, 0.0443], ["Si", 0.884, 0.6242, 0.0421], ["Si", 0.0304, 0.242, 0.9991], ["Si", 0.2222, 0.0211, 0.9989], ["Si", 0.0378, 0.7153, 0.9956], ["Si", 0.2481, 0.5065, 0.9975], ["Si", 0.5131, 0.2325, 0.0125], ["Si", 0.7347, 0.0214, 0.0045], ["Si", 0.529, 0.7226, 0.9986], ["Si", 0.7426, 0.5222, 0.9961], ["O", 0.2471, 0.7677, 0.4988], ["O", 0.5711, 0.3572, 0.6651], ["O", 0.1953, 0.5003, 0.5554], ["O", 0.3119, 0.4487, 0.9526], ["Hf", 0.2868, 0.7847, 0.8091], ["O", 0.0186, 0.9407, 0.6388], ["O", 0.0687, 0.7767, 0.6986], ["O", 0.6694, 0.8004, 0.8517], ["O", 0.7555, 0.2886, 0.7257], ["O", 0.1562, 0.2527, 0.7631], ["O", 0.7468, 0.0077, 0.9515], ["O", 0.2746, 0.983, 0.684], ["Hf", 0.7998, 0.7395, 0.8091], ["O", 0.6982, 0.0597, 0.8715], ["Hf", 0.1856, 0.8636, 0.6473], ["O", 0.0886, 0.1346, 0.58], ["Ca", 0.396, 0.1144, 0.6426], ["Hf", 0.7021, 0.2021, 0.6684], ["O", 0.4298, 0.7278, 0.5551], ["Hf", 0.4166, 0.35, 0.9076], ["O", 0.6776, 0.0158, 0.6357], ["Hf", 0.2283, 0.0836, 0.7404], ["O", 0.9019, 0.6104, 0.765], ["O", 0.3135, 0.4843, 0.6909], ["Hf", 0.5664, 0.9385, 0.8445], ["O", 0.2981, 0.2121, 0.8887], ["O", 0.3866, 0.8583, 0.864], ["O", 0.778, 0.5208, 0.6965], ["O", 0.9798, 0.5392, 0.5007], ["O", 0.6358, 0.623, 0.9844], ["O", 0.4734, 0.9954, 0.5875], ["O", 0.1554, 0.8885, 0.8608], ["O", 0.0363, 0.0036, 0.5014], ["O", 0.8762, 0.6328, 0.6262], ["O", 0.6642, 0.7712, 0.5908], ["O", 0.4697, 0.873, 0.786], ["O", 0.9104, 0.8711, 0.7654], ["Hf", 0.9291, 0.4166, 0.9064], ["Hf", 0.648, 0.8353, 0.6538], ["O", 0.7167, 0.5638, 0.8193], ["O", 0.0555, 0.5371, 0.6827], ["Hf", 0.9263, 0.2173, 0.7445], ["O", 0.8343, 0.3036, 0.8736], ["O", 0.8421, 0.918, 0.5664], ["Ca", 0.3239, 0.5246, 0.6151], ["O", 0.4676, 0.7629, 0.9515], ["O", 0.1353, 0.6023, 0.9845], ["O", 0.0038, 0.3107, 0.952], ["Hf", 0.0375, 0.5175, 0.8045], ["Hf", 0.2822, 0.0178, 0.8871], ["O", 0.5253, 0.8796, 0.7], ["O", 0.5759, 0.933, 0.5125], ["O", 0.4306, 0.6496, 0.8261], ["O", 0.2606, 0.6993, 0.65], ["O", 0.9326, 0.8353, 0.8471], ["Hf", 0.5371, 0.4938, 0.8263], ["Hf", 0.5763, 0.6287, 0.5445], ["Hf", 0.5225, 0.7072, 0.7377], ["Hf", 0.2208, 0.2749, 0.8289], ["Ca", 0.4675, 0.3345, 0.7286], ["Hf", 0.061, 0.7352, 0.8842], ["O", 0.5494, 0.5244, 0.7552], ["O", 0.5839, 0.6599, 0.6734], ["O", 0.1586, 0.4874, 0.756], ["Ca", 0.9625, 0.417, 0.6339], ["O", 0.5206, 0.5187, 0.5945], ["O", 0.7725, 0.3152, 0.489], ["O", 0.0216, 0.7552, 0.5588], ["Hf", 0.6639, 0.005, 0.566], ["O", 0.7035, 0.1785, 0.5641], ["O", 0.2178, 0.2511, 0.5053], ["O", 0.3321, 0.7128, 0.747], ["O", 0.2345, 0.6699, 0.8956], ["Hf", 0.6572, 0.4984, 0.6395], ["Hf", 0.8396, 0.7215, 0.5672], ["Hf", 0.3781, 0.8957, 0.5417], ["O", 0.1961, 0.9206, 0.7764], ["O", 0.5398, 0.5372, 0.4911], ["Hf", 0.9114, 0.6504, 0.6928], ["O", 0.0055, 0.2888, 0.6908], ["Hf", 0.0232, 0.9682, 0.8104], ["O", 0.8327, 0.0902, 0.6994], ["O", 0.1332, 0.6255, 0.4534], ["O", 0.8801, 0.8599, 0.4657], ["O", 0.8933, 0.1214, 0.8051], ["Hf", 0.0317, 0.97, 0.5659], ["O", 0.8057, 0.4774, 0.9498], ["O", 0.6821, 0.7557, 0.7599], ["O", 0.5853, 0.2707, 0.8846], ["O", 0.2606, 0.977, 0.9488], ["O", 0.1336, 0.6776, 0.8134], ["O", 0.4998, 0.5178, 0.8933], ["O", 0.041, 0.0579, 0.7396], ["O", 0.4765, 0.2506, 0.9595], ["Hf", 0.7333, 0.204, 0.8331], ["O", 0.6192, 0.1273, 0.999], ["Hf", 0.7537, 0.4622, 0.761], ["O", 0.3766, 0.9856, 0.4848], ["Hf", 0.2077, 0.6282, 0.7102], ["O", 0.3829, 0.376, 0.8326], ["O", 0.1811, 0.3507, 0.6257], ["Hf", 0.7837, 0.3438, 0.5526], ["O", 0.6161, 0.1311, 0.4715], ["O", 0.6358, 0.057, 0.7933], ["O", 0.9609, 0.3478, 0.5623], ["O", 0.3836, 0.1173, 0.7736], ["O", 0.4751, 0.0337, 0.8974], ["Hf", 0.6102, 0.1241, 0.926], ["Hf", 0.1365, 0.3022, 0.5618], ["O", 0.8099, 0.8135, 0.6821], ["Hf", 0.1245, 0.6365, 0.5241], ["O", 0.298, 0.2212, 0.6964], ["Hf", 0.9367, 0.9395, 0.7023], ["O", 0.7721, 0.3404, 0.6257], ["O", 0.217, 0.909, 0.5824], ["O", 0.6387, 0.3411, 0.7988], ["O", 0.7391, 0.708, 0.507], ["O", 0.0029, 0.7625, 0.9458], ["O", 0.5451, 0.1417, 0.6973], ["O", 0.1582, 0.1016, 0.8352], ["O", 0.3752, 0.3827, 0.4644], ["O", 0.961, 0.5785, 0.8679], ["Hf", 0.1747, 0.3555, 0.6998], ["O", 0.911, 0.3774, 0.7819], ["Hf", 0.4086, 0.6834, 0.8963], ["Hf", 0.5196, 0.0189, 0.7471], ["O", 0.094, 0.3862, 0.8504], ["O", 0.7398, 0.5272, 0.5678], ["O", 0.1231, 0.1287, 0.9873]]}, "definitions": "The barrier for holes is the channel's valence edge less the insulator's, and that for electrons is the insulator's conduction edge less the channel's. By our own rule, the glass's valence edge passes over one filled level for every 20 anions, which in oxides usually puts it 0.2 to 0.7 eV under the highest, and with nitrogen can put it further. Its conduction edge passes over up to as many empty levels that are spread over fewer than ten atoms.", "run_times": ["r²SCAN and HSE06 on the channel's crystal in our DFT code (8 atoms): 26 s on 16 vCPUs (Intel Xeon).", "melt, quench and vibrations of the glass with PET-MAD, 6 runs (99 atoms): 1,165 to 2,119 s each on 4 vCPUs (AMD EPYC, Intel Xeon).", "r²SCAN relaxation of the glass in our DFT code, 6 runs (99 atoms): 106 to 568 s each on 16 vCPUs (AMD EPYC, Intel Xeon).", "levels of the glass in our DFT code, once with HSE06 and twice with dielectric-dependent PBE0, 6 runs (99 atoms): 459 to 1,024 s each on 16 vCPUs (AMD EPYC, Intel Xeon).", "melt and quench of the insulator on the channel with PET-MAD, 10 runs (217 atoms): 577 to 1,484 s each on 16 vCPUs (AMD EPYC, Intel Xeon).", "r²SCAN relaxation of the stack in our DFT code, 10 runs (217 atoms): 171 to 624 s each on 16 vCPUs (AMD EPYC, Intel Xeon)."]}